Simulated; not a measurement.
{"formula": "AlTi4N3", "space_group": "P6_3/mmc", "property": "surface energy and work function", "of": {"face": "(0 0 0 1)", "terminations": ["Al, with Ti at 2.24 Å beneath it as cut", "Ti, with N at 1.15 Å beneath it as cut"]}, "method": {"name": "r²SCAN on a slab", "program": "dft", "known_error": "In our r²SCAN tests, work functions were 0.2 eV too low on average and up to 0.7 (37 faces of 16 crystals), and five elements' mean surface energies within 21% of measurement; compounds' are untested."}, "notes": ["The surface stress is rough: in our test on one face of a metal, it went from 0.8 to 1.9 N/m with the mesh and the thickness.", "The cut breaks 39.0 Al–Ti (2.82 Å) bonds per nm², for the two new faces together.", "The slab's two sides differ, so its energy and stress are their means, and any pair of numbers is in the order of the terminations.", "The slab is bare and stoichiometric. A learned potential (PET-OMat) chose its cut and starting positions, from which r²SCAN relaxed it, with its middle held. A reconstruction may have been missed, and no other thickness was tried."], "caution": "The crystal's structure or ground state is in some doubt; see the notes after the results.", "structure": {"cell": {"a": 2.98, "c": 23.405}, "sites": [["Al", "2c", "1/3", "2/3", 0.25], ["Ti", "4e", 0, 0, 0.1544], ["Ti", "4f", "1/3", "2/3", 0.0539], ["N", "2a", 0, 0, 0], ["N", "4f", "1/3", "2/3", 0.6052]], "relaxed_in": "r²SCAN", "starting_structure": "a measured one from the Crystallography Open Database", "slab": {"atoms": 16, "thickness_A": 23.4, "surface_cell": {"a": 2.98, "b": 2.98, "gamma": 120.0}}}, "values": {"mean_surface_energy_J_per_m2": 2.47, "work_function_eV": [4.05, 4.79], "mean_tensile_surface_stress_averaged_over_directions_N_per_m": 1.7, "outer_atoms_move_out_from_slab_middle_A": [{"Al": 0.0}, {"Ti": -0.03}]}, "ground_state": {"method": "r²SCAN", "program": "dft", "energy_above_hull_meV_per_atom": 0, "magnetic_order": "none"}, "notes_on_the_results": {"notes": ["The remaining notes are on the crystal's structure and ground state.", "The ground state's bands, in r²SCAN, touch or overlap only slightly, and that functional can close a real gap."]}, "run_times": {"this_property": ["The learned potential PET-OMat, first guess at the structure, which DFT may not use (16 atoms): 11 s on 4 vCPUs (AMD EPYC).", "The learned potential PET-OMat, screening and relaxations of candidate slabs, 5 runs: from 31 s (at most 112 atoms, 1 face) to 2.1 min (at most 112 atoms, 11 faces) on 16 vCPUs, summing to 5.9 min.", "r²SCAN relaxation in a fixed cell, 5 runs (cell with vacuum): from 18 s (16 atoms, 169 k-points, 5 steps) to 19 min (64 atoms, 26 k-points, 9 steps) on 16 vCPUs (AMD EPYC), summing to 49 min.", "r²SCAN single point, 8 runs: from 8 s (16 atoms, 361 k-points, cell with vacuum) to 15 min (64 atoms, 57 k-points, cell with vacuum) on 16 vCPUs, summing to 25 min.", "Together these used 21 vCPU-hours.", "These runs were for 5 cuts of its faces together."]}}